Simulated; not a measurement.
{"formula": "Ir", "space_group": "Fm-3m", "property": "sound speeds, the Debye temperature, and rough estimates of the thermal conductivity", "method": {"name": "Christoffel's equation for sound, starting from the crystal as relaxed in BLYP", "program": "dft", "run_in": "BLYP", "by_quantity": ["Debye temperature, longitudinal speed of sound, transverse speed of sound: BLYP, from the elastic constants"], "in_general": "The elastic constants, from strained cells in the ground state's own method, give the speeds and the Debye temperature. Cahill's model gives the conductivity of a glass, and Slack's formula a rough one for the crystal, with no scattering calculated and the anharmonicity guessed from Poisson's ratio. In our test on 51 measured crystals, with r²SCAN's elastic constants, Slack's was typically off by a factor of 2.6, either way. The ground state's own program gives the stresses. Our own scripts fit the elastic constants to them, and apply the published formulas."}, "values": {"longitudinal_sound_speed_of_a_polycrystal_in_km/s": 5.05, "shear_sound_speed_of_a_polycrystal_in_km/s": 2.93, "Debye_mean_of_the_sound_speeds_in_km/s": 3.24, "highest_sound_speed_in_any_direction_in_km/s": 5.2, "lowest_sound_speed_in_any_direction_in_km/s": 2.66, "acoustic_impedance_of_a_polycrystal_in_MRayl": 105.7, "Debye_temperature_from_the_elastic_constants_in_K": 389, "least_lattice_thermal_conductivity_at_300_K_by_Cahill's_model_in_W/(m_K)": 0.89, "lattice_thermal_conductivity_at_300_K_by_Slack's_formula_in_W/(m_K)": null}, "structure": {"cell": {"a": 3.936}, "sites": [["Ir", "4a", 0, 0, 0]], "relaxed_in": "BLYP", "starting_structure": "a measured one from the Crystallography Open Database"}, "notes_on_the_results": {"notes": ["Sound, from the elastic constants by the DFT code's BLYP: in a polycrystal 5.05 km/s lengthwise and 2.93 in shear, from a bulk modulus of 295 GPa, a shear modulus of 179 GPa and a density of 20.94 g/cm³. Its acoustic impedance is 105.7 MRayl.", "The three waves' speeds in km/s are 4.85, 3.12 and 3.12 along a. Over all directions they range from 2.66 to 5.20.", "Debye temperature: 389 K, from a mean speed of 3.24 km/s, which is over the single crystal's directions and weights the slowest waves most.", "Cahill's model gives 0.89 W/(m K) at 300 K for the conductivity that its lattice would have as a glass, which is roughly the least that it could have.", "In BLYP it is a metal, whose electrons carry and scatter heat, so Slack's estimate is left out."]}, "run_times": {"this_calculation": ["BLYP relaxation in a fixed cell for the elastic constants, 2 runs (1 atom, 29×29×29 k-mesh, 1 step): 12 to 15 s each on 4 vCPUs (Intel Xeon)."]}}